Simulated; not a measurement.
{"formula": "Y3ZrPd12", "space_group": "P4/mmm", "property": "relaxed structure and formation energy", "method": {"name": "r²SCAN", "program": "dft", "known_error": "On alloys and other crystals with few anions or none in our tests, it missed measured formation enthalpies by 0.05 eV per atom and volumes by 1.5% on average. Its competing phases and elements may have used any of our builds. Put on one zero, their energies agreed within 0.13 meV per atom in nine of ten, but about one magnetic run in fifty ended in another state."}, "notes": ["A learned potential took the relaxation's first steps, and DFT finished it. No distortion of lower symmetry was looked for, except any that an order of spins or orbitals brings, so the crystal may be unstable against one.", "The hull is built from a list of measured and predicted phases of these elements, in the same method. Most of those were relaxed by a learned potential and then loosely by DFT, which in a few left the potential's cell as it was.", "In our tests the cohesive energies of 22 transition metals missed by 0.4 eV per atom on average, and a compound carries its elements' errors in proportion.", "The states at the Fermi level are averaged over about 0.1 eV.", "A label such as Y1 counts that element's sites, in the structure's order.", "The formation energy is relative to hcp Y (ferromagnetic in r²SCAN, unlike the real metal; the moments lower that metal by about 40 meV per Y atom), ω-Zr (lower in r²SCAN than its usual form) and fcc Pd (ferromagnetic in r²SCAN, unlike the real metal; the moments lower that metal by about 10 meV per Pd atom).", "Our list of phases has no other structure of this formula, so none was compared."], "values": {"formation_energy_eV_per_atom": -0.882, "energy_above_hull_meV_per_atom": 1, "cohesive_energy_eV_per_atom": 5.09, "band_gap_eV": 0.0, "states_at_fermi_level_per_eV_per_atom": 0.25, "unenhanced_sommerfeld_coefficient_mJ_per_K2_per_mol_of_atoms": 0.58, "density_g_per_cm3": 10.07, "volume_Å3_per_atom": 16.85, "magnetic_order": "none", "dimensions_of_bonding": 3, "is_polar": false, "nearest_neighbours_Å": {"Pd–Pd": 2.8, "Zr–Pd": 2.8, "Y–Pd": 2.88}, "neighbours": {"Y1 and Y2": "12 Pd at 2.88 to 2.94 Å [cuboctahedron]", "Zr": "12 Pd (8 at 2.80 and 4 at 2.88 Å) [cuboctahedron]", "Pd1, Pd3 and Pd4": "4 Y at 2.88 to 2.90 Å and 8 Pd at 2.88 to 2.91 Å [cuboctahedron]", "Pd2": "8 Pd at 2.80 Å and 4 Zr at 2.88 Å [cuboctahedron]", "Pd5": "2 Zr at 2.80 Å, 8 Pd (2 at 2.80, 4 at 2.88 and 2 at 2.91 Å) and 2 Y at 2.94 Å [cuboctahedron]"}, "lowest_mixture_of_other_formulas": [{"formula": "YZrPd6", "space_group": "P4/mmm", "share_of_atoms": 0.5, "formation_energy_eV_per_atom": -0.882, "structure_is_from": "Alexandria"}, {"formula": "YPd3", "space_group": "Pm-3m", "share_of_atoms": 0.5, "formation_energy_eV_per_atom": -0.883, "structure_is_from": "the Materials Project"}], "energy_above_that_mixture_meV_per_atom": 1}, "structure": {"cell": {"a": 4.068, "c": 16.294}, "sites": [["Y", "1a", 0, 0, 0], ["Y", "2g", 0, 0, 0.2517], ["Zr", "1b", 0, 0, 0.5], ["Pd", "1c", 0.5, 0.5, 0], ["Pd", "1d", 0.5, 0.5, 0.5], ["Pd", "2h", 0.5, 0.5, 0.2542], ["Pd", "4i", 0, 0.5, 0.1269], ["Pd", "4i", 0, 0.5, 0.3817]], "relaxed_in": "r²SCAN", "before_relaxation": {"source": "a calculated one from the Alexandria database", "space_group": "P4/mmm", "cell": {"a": 4.109, "c": 16.434}, "sites": [["Y", "1a", 0, 0, 0], ["Y", "2g", 0, 0, 0.2527], ["Zr", "1b", 0, 0, 0.5], ["Pd", "1c", 0.5, 0.5, 0], ["Pd", "1d", 0.5, 0.5, 0.5], ["Pd", "2h", 0.5, 0.5, 0.2543], ["Pd", "4i", 0, 0.5, 0.1271], ["Pd", "4i", 0, 0.5, 0.3817]]}}, "notes_on_the_results": {"notes": ["The relaxed crystal is itself among the listed phases, one from Alexandria.", "No lower state came from starting with parallel spins."]}, "run_times": {"relaxation_and_ground_state": ["The learned potential PET-MAD, first guess at the structure, which DFT may not use (16 atoms): 8 s on 4 vCPUs (Intel Xeon).", "r²SCAN single point, 5 runs (16 atoms): from 9 s (144 k-points, light settings) to 1.7 min (768 k-points) on 4 vCPUs, summing to 3.5 min.", "r²SCAN relaxation, 2 runs (16 atoms, 4 steps): 25 s (243 k-points) and 81 s (768 k-points) on 4 vCPUs (Intel Xeon 6975P-C).", "r²SCAN single point with band energies (16 atoms, 196 k-points, bands at 103 k-points): 20 s on 16 vCPUs (Intel Xeon).", "Together these used 27 vCPU-minutes."]}}